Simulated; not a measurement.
{"material": "amorphous SiO₂/largely crystalline HfO₂ with an oxide layer of 50% B and 50% Ra", "family": "dipole layers between amorphous silica and largely crystalline hafnia", "design": {"dopant": "Ra", "codopant": "B", "share": 50}, "added_cations_1e14_per_cm2": {"B": 3.63, "Ra": 3.63}, "method": "Learned potentials made this structure. NEP89 quenched the two films, and PET-MAD relaxed them, and then, with every mass set to 25 u, melted the middle of the stack at 5000 K, held it at 3200 K for 4.5 ps, cooled it to 1400 K in 9 ps and then to 100 K, and relaxed it. r²SCAN at 500 eV (PAW, Γ point, dipole correction) then relaxed it for up to 12 steps, towards 0.12 eV/Å. Atoms tagged 0 stayed where the potentials put them, and those tagged 2 moved as one body. The undoped stacks' and crystalline oxides' values were calculated beforehand in the DFT code, with the same PAW files. A threshold shift is the vacuum step of a blank, which is the same stack with a layer of HfO₂, less this stack's.", "check_against_measurements": "This method missed its check: for six elements, differences between mean shifts were 0.32 V off, where 0.25 was allowed and predicting no change gives 0.44. That supports a large change's direction, and not its size. The other quantities are unchecked. No measured shift was compared for B. No measured shift was compared for Ra.", "limits": "There is no silicon channel, gate metal or fixed charge, and the layer was put at the interface by hand. The potentials have no explicit long-range electrostatics. PET-MAD's energies favour large dipoles more than r²SCAN's do, so it probably exaggerates differences between layers. The slab's free faces can set its gap. The melt's height is fixed by an assumed volume for each oxide, which the added thickness mostly repeats.", "note": "This is one small glass. Its step scatters from glass to glass by 0.6 to 1.2 V, depending on the layer, so only the mean of many is a prediction. A state's shares are as the DFT code divides it among the atoms, and another division would give other shares.", "zero_of_the_shifts": "The blank only adds HfO₂ to HfO₂, which should shift nothing, yet its vacuum step lies 0.26 ± 0.05 V from that of the stack with no layer, for an unknown cause. So the zero of these shifts is unsure by about that much, and those from the blank were mostly more negative than the measured ones.", "threshold_shift_of_all_cells_V": {"mean": -0.933, "standard_error": 0.08, "cells": 128, "mean_from_the_stack_with_no_layer": -0.669}, "r2SCAN": {"vacuum_step_hafnia_less_silica_eV": -0.359, "slab_gap_eV": 4.15, "highest_filled_state_shares": {"O": 0.95, "Si": 0.0, "Hf": 0.05, "Ra": 0.0, "B": 0.0}, "lowest_empty_state_shares": {"O": 0.56, "Si": 0.06, "Hf": 0.28, "Ra": 0.08, "B": 0.01}, "threshold_shift_V": -0.732, "largest_force_left_eV_per_angstrom": 0.106, "dopants": {"B": {"effective_coordination_number": 2.92, "oxygen_bond_angstrom": 1.375, "share_of_its_oxygens_on_Si": 0.25, "share_of_its_oxygens_on_Hf": 0.67}, "Ra": {"effective_coordination_number": 5.87, "oxygen_bond_angstrom": 2.766, "share_of_its_oxygens_on_Si": 0.15, "share_of_its_oxygens_on_Hf": 0.8}}, "Si_O_Si_bridges": 46, "oxygens_on_one_Si": 4, "O_O_bonds": 0}, "structure_from_the_learned_potentials": {"cell_angstrom": [10.5, 10.5, 30.0], "elements": "O O O Si O O Si Si O O O O O O Si O O Si Si O O O Si O O Si Si Si Si O O O Si Si O O O O O O O O O Si O Si O O O O O O Si Si Si O Si O Si O Si O O Si O Si Si O O O O O O O Hf Hf O O O Hf O O O Hf O Hf Hf O O O O Hf O Hf O O Hf O Hf O Hf O O Hf O Hf O O O O O O Hf O O O O Hf Hf Hf O O O O O Hf O Hf O O O Hf Hf Hf O O Hf O Hf O O O O O O Ra O Ra O O O B Ra O O O B B O B O Ra", "tags": "010101000100110001111001111100000010100001110011001100111000000011110011212111122111122221111111211112222122122221112211222111121211211221221121111111111111111111", "positions_angstrom": [[1.491, 1.993, 9.094], [2.269, 4.43, 10.477], [9.067, 2.102, 5.588], [4.691, 9.136, 12.004], [9.126, 8.83, 7.746], [2.432, 6.002, 12.72], [10.117, 4.784, 8.47], [3.852, 3.66, 6.757], [1.049, 8.034, 7.812], [4.761, 8.579, 10.502], [8.272, 7.332, 5.745], [5.706, 0.946, 8.315], [7.439, 2.12, 10.061], [0.382, 10.094, 9.351], [5.2, 6.271, 7.371], [8.322, 10.027, 5.55], [3.523, 3.583, 8.317], [0.755, 0.95, 10.126], [3.047, 5.674, 11.203], [9.278, 6.226, 12.078], [8.782, 8.814, 12.02], [2.605, 4.09, 5.844], [10.39, 8.672, 8.748], [1.752, 0.656, 11.392], [7.031, 5.322, 10.98], [8.484, 2.04, 11.312], [7.551, 9.834, 11.698], [8.603, 4.959, 11.234], [1.323, 4.971, 6.219], [8.034, 4.657, 5.942], [4.728, 7.453, 6.366], [4.507, 6.543, 8.819], [7.152, 0.854, 9.066], [3.943, 8.838, 6.661], [2.68, 7.062, 10.37], [4.949, 4.838, 6.667], [9.688, 4.746, 10.027], [9.481, 3.463, 7.766], [6.614, 1.457, 5.869], [8.233, 0.871, 7.847], [0.058, 4.29, 5.48], [7.304, 10.058, 10.089], [3.164, 1.992, 13.358], [3.806, 7.827, 9.454], [1.112, 4.947, 7.847], [1.286, 8.006, 6.2], [9.932, 1.613, 10.754], [3.612, 2.308, 10.685], [4.82, 10.1, 6.235], [6.773, 6.34, 7.632], [8.597, 3.507, 12.016], [10.064, 7.71, 10.008], [9.26, 3.594, 6.148], [5.319, 1.043, 6.724], [2.687, 3.092, 9.593], [3.577, 8.311, 12.85], [3.175, 1.293, 11.864], [9.29, 6.03, 7.83], [9.034, 8.709, 6.121], [0.013, 8.662, 5.472], [8.076, 6.075, 6.749], [2.578, 8.879, 5.811], [1.52, 6.485, 5.722], [8.101, 0.973, 6.224], [6.275, 9.139, 12.477], [2.132, 7.574, 13.203], [9.897, 7.693, 11.607], [0.78, 8.01, 12.373], [3.565, 8.89, 8.24], [4.25, 2.17, 6.328], [4.332, 0.194, 11.974], [7.959, 0.819, 12.294], [6.934, 5.428, 23.822], [0.048, 5.083, 21.9], [4.222, 5.666, 23.922], [4.808, 9.884, 20.027], [3.613, 8.608, 18.989], [0.149, 5.259, 18.62], [2.876, 6.107, 18.681], [4.338, 1.763, 23.961], [8.246, 0.314, 23.964], [5.542, 3.778, 20.479], [9.982, 2.375, 18.338], [1.713, 8.256, 19.674], [1.316, 8.057, 17.62], [7.003, 7.356, 23.136], [1.44, 3.622, 22.353], [5.3, 7.378, 24.355], [0.019, 3.546, 23.941], [1.428, 0.16, 16.872], [4.532, 0.759, 18.65], [5.481, 1.522, 17.007], [6.665, 2.643, 15.633], [2.456, 9.248, 16.102], [8.346, 1.512, 21.616], [4.447, 9.254, 16.548], [9.596, 9.136, 23.757], [8.235, 3.987, 19.952], [3.816, 5.36, 20.31], [7.782, 4.379, 16.936], [10.125, 4.053, 17.054], [8.062, 8.114, 24.528], [8.349, 6.239, 21.991], [9.212, 5.165, 23.516], [5.729, 2.012, 22.528], [6.445, 4.067, 18.736], [2.752, 2.172, 22.88], [4.932, 5.453, 22.107], [8.941, 10.305, 18.993], [2.368, 5.078, 23.359], [3.016, 0.055, 24.121], [8.521, 9.069, 22.047], [6.424, 3.934, 22.374], [5.456, 5.853, 18.934], [6.092, 8.535, 19.152], [0.272, 7.296, 20.68], [10.295, 6.825, 24.002], [4.211, 8.992, 23.591], [4.691, 7.33, 17.842], [7.936, 8.899, 19.934], [4.669, 3.713, 24.436], [5.53, 0.073, 24.082], [8.057, 3.353, 23.42], [6.679, 0.126, 20.428], [9.054, 2.895, 15.657], [9.465, 5.775, 20.146], [7.074, 2.049, 18.344], [9.423, 1.858, 23.298], [4.917, 3.388, 17.595], [0.244, 0.408, 23.909], [3.68, 9.992, 21.767], [8.559, 1.747, 19.612], [6.866, 0.173, 22.456], [1.668, 6.125, 17.02], [2.483, 3.971, 20.638], [2.915, 7.406, 23.817], [1.725, 0.276, 22.388], [6.574, 10.29, 16.329], [1.331, 6.883, 22.61], [5.836, 8.827, 22.188], [0.433, 1.886, 21.771], [8.415, 7.14, 19.225], [0.873, 8.852, 22.724], [1.522, 10.091, 20.36], [2.717, 10.434, 14.47], [8.069, 6.498, 14.91], [1.756, 7.816, 14.757], [9.424, 0.282, 16.316], [2.82, 6.997, 21.099], [1.605, 4.011, 16.743], [10.324, 5.821, 16.062], [5.955, 5.402, 11.91], [4.246, 4.35, 14.868], [6.165, 5.482, 13.232], [4.639, 5.375, 11.379], [6.289, 7.853, 16.453], [5.844, 9.154, 16.37], [3.281, 1.146, 14.513], [3.554, 6.563, 16.305], [7.782, 3.268, 16.041], [3.988, 1.635, 15.578], [2.184, 2.041, 18.663]]}, "structure_after_r2SCAN": {"cell_angstrom": [10.5, 10.5, 30.0], "elements": "O O O Si O O Si Si O O O O O O Si O O Si Si O O O Si O O Si Si Si Si O O O Si Si O O O O O O O O O Si O Si O O O O O O Si Si Si O Si O Si O Si O O Si O Si Si O O O O O O O Hf Hf O O O Hf O O O Hf O Hf Hf O O O O Hf O Hf O O Hf O Hf O Hf O O Hf O Hf O O O O O O Hf O O O O Hf Hf Hf O O O O O Hf O Hf O O O Hf Hf Hf O O Hf O Hf O O O O O O Ra O Ra O O O B Ra O O O B B O B O Ra", "tags": "010101000100110001111001111100000010100001110011001100111000000011110011212111122111122221111111211112222122122221112211222111121211211221221121111111111111111111", "positions_angstrom": [[1.491, 1.993, 9.094], [2.254, 4.421, 10.454], [9.067, 2.102, 5.588], [4.713, 9.146, 11.988], [9.126, 8.83, 7.746], [2.457, 6.002, 12.664], [10.117, 4.784, 8.47], [3.852, 3.66, 6.757], [1.049, 8.034, 7.812], [4.78, 8.581, 10.482], [8.272, 7.332, 5.745], [5.706, 0.946, 8.315], [7.446, 2.128, 10.034], [0.33, 10.12, 9.297], [5.2, 6.271, 7.371], [8.322, 10.027, 5.55], [3.523, 3.583, 8.317], [0.734, 0.947, 10.099], [3.047, 5.674, 11.151], [9.239, 6.251, 12.016], [8.822, 8.856, 12.02], [2.605, 4.09, 5.844], [10.39, 8.672, 8.748], [1.773, 0.553, 11.285], [7.039, 5.321, 10.78], [8.48, 2.064, 11.3], [7.568, 9.85, 11.686], [8.586, 4.976, 11.176], [1.323, 4.971, 6.219], [8.034, 4.657, 5.942], [4.728, 7.453, 6.366], [4.507, 6.543, 8.819], [7.152, 0.854, 9.066], [3.943, 8.838, 6.661], [2.666, 7.066, 10.326], [4.949, 4.838, 6.667], [9.724, 4.745, 10.02], [9.481, 3.463, 7.766], [6.614, 1.457, 5.869], [8.233, 0.871, 7.847], [0.058, 4.29, 5.48], [7.322, 10.057, 10.07], [3.02, 2.014, 13.213], [3.813, 7.831, 9.453], [1.112, 4.947, 7.847], [1.286, 8.006, 6.2], [9.94, 1.632, 10.761], [3.617, 2.276, 10.625], [4.82, 10.1, 6.235], [6.773, 6.34, 7.632], [8.564, 3.539, 11.97], [10.059, 7.714, 9.991], [9.26, 3.594, 6.148], [5.319, 1.043, 6.724], [2.679, 3.086, 9.583], [3.596, 8.312, 12.803], [3.154, 1.251, 11.786], [9.29, 6.03, 7.83], [9.034, 8.709, 6.121], [0.013, 8.662, 5.472], [8.076, 6.075, 6.749], [2.578, 8.879, 5.811], [1.52, 6.485, 5.722], [8.101, 0.973, 6.224], [6.296, 9.154, 12.45], [2.162, 7.571, 13.156], [9.902, 7.702, 11.591], [0.8, 7.999, 12.324], [3.565, 8.89, 8.24], [4.25, 2.17, 6.328], [4.354, 0.203, 11.94], [7.949, 0.84, 12.265], [6.93, 5.498, 23.349], [0.028, 5.136, 21.424], [4.218, 5.735, 23.449], [4.738, 9.92, 19.552], [3.494, 8.845, 18.194], [0.077, 5.325, 18.125], [2.82, 6.319, 18.27], [4.335, 1.833, 23.489], [8.242, 0.384, 23.491], [5.546, 3.872, 20.018], [10.02, 2.439, 17.858], [1.728, 8.28, 19.21], [1.159, 8.11, 17.226], [7.0, 7.426, 22.663], [1.436, 3.691, 21.88], [5.296, 7.448, 23.882], [0.016, 3.616, 23.468], [1.456, 0.282, 16.702], [4.562, 0.831, 18.233], [5.536, 1.533, 16.609], [6.654, 2.676, 15.189], [2.484, 9.361, 16.061], [8.344, 1.551, 21.144], [4.554, 9.368, 15.983], [9.592, 9.206, 23.284], [8.239, 4.046, 19.531], [3.835, 5.49, 19.831], [7.751, 4.45, 16.455], [10.182, 4.1, 16.554], [8.058, 8.184, 24.056], [8.345, 6.308, 21.518], [9.208, 5.235, 23.043], [5.725, 2.082, 22.056], [6.46, 4.125, 18.267], [2.749, 2.242, 22.407], [4.928, 5.522, 21.634], [8.888, 10.377, 18.569], [2.364, 5.148, 22.886], [3.013, 0.124, 23.648], [8.517, 9.139, 21.574], [6.42, 4.004, 21.901], [5.438, 5.892, 18.415], [5.988, 8.527, 18.783], [0.313, 7.32, 20.23], [10.291, 6.895, 23.529], [4.208, 9.062, 23.118], [4.742, 7.416, 17.342], [7.878, 8.99, 19.498], [4.665, 3.783, 23.963], [5.526, 0.143, 23.609], [8.053, 3.422, 22.947], [6.589, 0.167, 19.972], [9.048, 2.956, 15.2], [9.457, 5.85, 19.675], [7.118, 2.11, 17.909], [9.419, 1.927, 22.826], [4.943, 3.411, 17.188], [0.24, 0.478, 23.436], [3.694, 10.095, 21.317], [8.623, 1.853, 19.147], [6.862, 0.242, 21.983], [1.668, 6.235, 16.5], [2.482, 4.148, 20.198], [2.911, 7.476, 23.344], [1.722, 0.346, 21.915], [6.707, 10.36, 15.926], [1.328, 6.953, 22.137], [5.833, 8.897, 21.716], [0.431, 1.964, 21.28], [8.406, 7.244, 18.794], [0.87, 8.922, 22.252], [1.579, 10.124, 19.92], [2.523, 10.45, 14.286], [8.058, 6.59, 14.67], [1.776, 7.793, 14.698], [9.462, 0.355, 15.942], [2.92, 7.186, 20.645], [1.663, 4.125, 16.287], [10.358, 5.849, 15.549], [5.974, 5.399, 11.732], [4.262, 4.259, 14.579], [6.232, 5.468, 13.027], [4.635, 5.354, 11.25], [6.367, 7.95, 16.09], [5.929, 9.251, 15.939], [3.133, 1.136, 14.348], [3.648, 6.541, 15.896], [7.772, 3.322, 15.574], [3.9, 1.607, 15.364], [2.249, 2.197, 18.287]]}, "run_times": ["melt and quench of 2 cells with the learned potential PET-MAD, 64 runs (162 atoms): 3,363 to 5,382 s each on 4 vCPUs (AMD EPYC).", "r²SCAN relaxation, 128 runs (162 atoms): 277 to 1,927 s each on 16 vCPUs (AMD EPYC, Intel Xeon).", "HSE06 single point, 4 runs (162 atoms): 402 to 919 s each on 16 vCPUs (AMD EPYC, Intel Xeon)."]}